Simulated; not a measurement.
{"formula": "Y2BiO2", "space_group": "I4/mmm", "property": "orbital make-up of the electronic states", "method": {"name": "r²SCAN, with Löwdin's projections of the states", "program": "our DFT code", "known_error": "In our tests on 61 crystals, our DFT code and VASP agreed within 0.05 eV on a centre and 1 point on a share nine times in ten, but another choice of orbitals often changes a share by 10 to 60% of itself, and typically moves a centre by 0.1 eV, or by 0.3 for an early metal's d and 0.7 for a metal's p."}, "notes": ["Our DFT code projects the states on free atoms' orbitals, made orthogonal by Löwdin's method, and our own script averages over energy, so counts and shares are approximate.", "A shell's centre is the mean energy of the middle 80% of its filled states, over all its element's atoms, and its marks are the means around their 10% and 90% points. Its count includes its share of the bonds, so a formally empty shell has one too.", "What a shell has below the lowest energy that is counted, as in the 2s bands of N, O and F, is left out, so its count can be short.", "Energies are from the Fermi level, and states are counted down to −12 eV, or −17 for Bi 6s. A shell may have gaps between its marks, so its centre is a mean and needn't be a level. Weight in a distant band can pull a mark far out, and the centre too.", "Densities of states are of both spins, and are converged to about 5%, except beside narrow peaks and in dips. Those at the Fermi level are averaged over about 0.1 eV, so beside a steep edge they take in its tail.", "The rest of the states lies in shells that aren't named, such as most elements' outer s, or in no orbital, as between the atoms. Most metals' empty p shells aren't projected on, so their neighbours' counts and shares take in part of that weight.", "The d shell of Y is wide enough to take in part of the neighbours' states, so its weight in the filled states and at the Fermi level can be too high.", "These states are calculated without spin–orbit coupling, which would split Bi 6p."], "structure": {"cell": {"a": 3.869, "c": 13.49}, "sites": [["Y", "4e", 0, 0, 0.3314], ["Bi", "2a", 0, 0, 0], ["O", "4d", 0, 0.5, 0.25]], "relaxed_in": "r²SCAN", "starting_structure": "a calculated one from the Materials Project"}, "values": {"filled_shells": {"Y 4d": {"electrons_per_atom": 1.4, "centre_eV": -4.52, "lower_mark_eV": -6.9, "upper_mark_eV": -1.4}, "Bi 6s": {"electrons_per_atom": 1.8, "centre_eV": -10.66, "lower_mark_eV": -11.2, "upper_mark_eV": -8.7}, "Bi 6p": {"electrons_per_atom": 3.8, "centre_eV": -2.03, "lower_mark_eV": -3.7, "upper_mark_eV": -0.8}, "O 2p": {"electrons_per_atom": 4.9, "centre_eV": -4.83, "lower_mark_eV": -5.8, "upper_mark_eV": -3.5}}, "states_at_the_fermi_level_per_eV_per_atom": 0.12, "mean_states_per_eV_per_atom_in_ranges_from_the_fermi_level": {"−1.5 to 0 eV": 0.18, "−0.3 to 0 eV": 0.12, "0 to 0.3 eV": 0.12, "0 to 1.5 eV": 0.15}, "shares_at_the_fermi_level_percent": {"Bi 6p": 71, "Y 4d": 18, "O 2p": 3, "Bi 6s": 3, "the rest": 5}, "states_at_the_fermi_level_per_eV_per_atom_of_its_element": {"Y 4d": 0.053, "Bi 6s": 0.015, "Bi 6p": 0.42, "O 2p": 0.009}}, "ground_state": {"method": "r²SCAN", "program": "our DFT code", "energy_above_hull_meV_per_atom": 0, "magnetic_order": "none"}, "notes_on_the_results": {"notes": ["Within 1.5 eV of the Fermi level the density of states, per eV and atom and averaged over about 0.1 eV, is highest (0.52) at the lower end of that range. Within 1.5 eV of the Fermi level it is lowest (0.11) at −0.45 eV."]}, "run_times": {"this_property": ["Our DFT code, r²SCAN single point with density of states (5 atoms, 10×10×10 k-mesh, 18×18×18 k-mesh for the density of states): 12 s on 16 vCPUs (AMD EPYC)."]}}